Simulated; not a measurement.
{"formula": "AuPO4", "space_group": "I-4", "property": "spin–orbit splittings at the band edges", "method": {"name": "r²SCAN with spin–orbit coupling", "program": "dft", "known_error": "In our tests on 11 semiconductors with no atom heavier than tellurium, r²SCAN's split-off energies were typically 5% under the measured ones (in Carrier and Wei, arXiv:cond-mat/0403409), while its gaps are usually too narrow, and its spin splittings have had only one test against measurement (Sakano et al., arXiv:1205.3005)."}, "notes": ["The bands, and so the gap, were made self-consistent with spin–orbit coupling, with no atom moved.", "Coordinates of k are in the reciprocal axes of the conventional cell.", "The remaining notes are on the crystal's structure and ground state.", "In our tests on compounds of Rh, Ir, Pd, Pt or Au with oxygen or a halogen, the gap in r²SCAN was typically 30 to 50% narrower than HSE06's, which may itself be too wide."], "structure": {"cell": {"a": 5.915, "c": 4.277}, "sites": [["Au", "2a", 0, 0, 0], ["P", "2c", 0, 0.5, 0.25], ["O", "8g", 0.1073, 0.318, 0.0371]], "relaxed_in": "r²SCAN", "starting_structure": "a calculated one from the Open Quantum Materials Database"}, "values": {"r²SCAN_gap_without_the_coupling_eV": 2.01, "r²SCAN_gap_with_the_coupling_eV": 2.02, "valence_top_at": "near k = (0.02, 0.1, 0.65)", "conduction_bottom_at": "near k = (0.06, 0, 0)", "valence_spin_splitting_meV": 150, "conduction_spin_splitting_meV": 16, "conduction_spin_splitting_coefficient_α_eV_Å": 0.14}, "ground_state": {"method": "r²SCAN", "program": "dft", "energy_above_hull_meV_per_atom": 62, "magnetic_order": "none"}, "notes_on_the_results": {"notes": ["Without the coupling, neither edge is a threefold level that lies clear of the other bands, so no split-off energy is given.", "Spins at the valence edge: the next level's spin isn't opposed to the edge's. The edge and the nearest level with an opposed spin lie 153 meV apart. The edge is a valley away from the k-points at which time reversal makes them meet, so it has no linear coefficient. Of such points the band comes nearest to the edge at the zone-boundary point k = (0.5, 0, 0.5), 31 meV lower, near which its branches part by 2αk, with α of 0.40 eV Å roughly along [3 −1 2], 0.22 roughly along [0 1 1], and next to nothing at right angles to both.", "Spins at the conduction edge: the band's two branches lie 16 meV apart. The edge lies 0.059 Å⁻¹ from Γ, where time reversal makes them meet, and 3.9 meV lower than the band there. Near Γ they part by 2αk, with a linear coefficient α of 0.14 eV Å across [0 0 1] and next to nothing along it. The spins turn the opposite way to k as k goes round the point, in Dresselhaus's pattern. Their component along any one axis makes up at most 50% of their squared length, with each direction of k weighted by its splitting squared. Rashba's pattern makes up 0% of the spins' squared length, with the same weights.", "The remaining notes are on the crystal's structure and ground state.", "The crystal's relaxation began in space group P1 with 6 atoms in the primitive cell, and ended within 0.03 Å of the higher symmetry of space group I-4.", "The crystal lies 62 meV per atom above another structure of this formula, one from the Materials Project in space group C2/c."]}, "run_times": {"this_property": ["r²SCAN+SOC single point with band energies (6 atoms, 144 k-points, with a search for the band edges over many further k-points): 11 s on 16 vCPUs (AMD EPYC)."]}}